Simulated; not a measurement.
{"formula": "Al2Si2O5(OH)4", "space_group": "P1", "property": "dielectric response", "method": {"name": "r²SCAN perturbation theory for the field, and r²SCAN+rVV10 finite displacements for the vibrations, at 0 K", "program": "dft", "known_error": "In our tests against measurements, in r²SCAN, electronic permittivities of main-group and closed-shell compounds were typically 4% too high (65 crystals), and static ones under 20 were 4% off (85, mostly measured at room temperature), but no tested crystal was molecular or hydrogen-bonded."}, "notes": ["Harmonic stretches of bonds to H lie several per cent above the real ones.", "Any group that turns in the real crystal, and would add to the static permittivity, is held here in one orientation.", "The indices and the reflectance, at normal incidence, hold well below the gap and above the vibrations, and the polarisability is by Clausius and Mossotti's relation. A single permittivity is a mean over directions, and the single index and the reflectance follow from the mean electronic permittivity. The principal indices are listed lowest first, and the birefringence is their spread.", "Tensors have x along a and y in the plane of a and b, and a Born tensor is that of the atom at its site's listed position, with a row for each direction of the field. An element's sites are numbered in the structure's order.", "The listed frequencies are harmonic, at Γ and transverse, with each degenerate set given once. Stability away from Γ wasn't calculated.", "The static permittivity is for a cell that keeps its shape, so it leaves out any part from a piezoelectric strain.", "The remaining notes are on the crystal's structure and ground state.", "The gap in r²SCAN+rVV10 is typically 20 to 30% too narrow, by our tests."], "values": {"static_permittivity": 5.72, "electronic_permittivity": 2.47, "ionic_permittivity": 3.25, "refractive_index": 1.57, "principal_refractive_indices": [1.564, 1.57, 1.579], "birefringence": 0.015, "reflectance_below_the_gap": 0.049, "electronic_polarisability_Å3_per_formula_unit": 12.7, "static_permittivity_tensor": [[5.91, -0.13, 0.05], [-0.13, 6.14, -0.28], [0.05, -0.28, 5.12]], "electronic_permittivity_tensor": [[2.45, -0.01, 0], [-0.01, 2.46, 0], [0, 0, 2.49]], "born_charges_e": [{"site": "Al1", "mean": 2.87, "tensor": [[2.92, 0, 0.05], [-0.01, 2.94, 0.04], [0.16, 0.04, 2.74]]}, {"site": "Al2", "mean": 2.89, "tensor": [[2.98, -0.03, -0.05], [0.01, 2.97, -0.02], [-0.11, -0.12, 2.71]]}, {"site": "H1", "mean": 0.52, "tensor": [[0.39, 0.01, 0.05], [0.01, 0.42, 0.12], [0.08, 0.14, 0.75]]}, {"site": "H2", "mean": 0.4, "tensor": [[0.44, 0.04, -0.03], [0.04, 0.39, 0.06], [-0.02, 0.03, 0.36]]}, {"site": "H3", "mean": 0.51, "tensor": [[0.39, 0, 0.04], [0, 0.38, -0.06], [0.04, -0.07, 0.75]]}, {"site": "H4", "mean": 0.51, "tensor": [[0.41, 0, -0.09], [0, 0.37, -0.01], [-0.11, 0, 0.75]]}, {"site": "Si1", "mean": 3.2, "tensor": [[3.33, -0.07, 0.11], [0.09, 3.41, 0.01], [0.06, -0.02, 2.86]]}, {"site": "Si2", "mean": 3.21, "tensor": [[3.44, 0.07, -0.06], [-0.1, 3.37, -0.09], [-0.02, -0.06, 2.82]]}, {"site": "O1", "mean": -1.71, "tensor": [[-1.32, 0.01, -0.25], [0.03, -1.82, -0.06], [-0.24, 0, -2.0]]}, {"site": "O2", "mean": -1.39, "tensor": [[-1.52, -0.21, 0.11], [-0.23, -1.25, -0.09], [0.13, -0.13, -1.4]]}, {"site": "O3", "mean": -1.33, "tensor": [[-1.56, -0.23, 0.08], [-0.23, -1.28, -0.14], [0.05, -0.08, -1.15]]}, {"site": "O4", "mean": -1.4, "tensor": [[-1.13, -0.02, -0.12], [-0.02, -1.66, -0.06], [-0.19, -0.05, -1.42]]}, {"site": "O5", "mean": -1.7, "tensor": [[-2.14, 0.66, -0.06], [0.67, -1.48, -0.08], [-0.05, -0.13, -1.47]]}, {"site": "O6", "mean": -1.71, "tensor": [[-1.68, 0.24, 0.16], [0.22, -1.47, 0.19], [0.12, 0.21, -1.99]]}, {"site": "O7", "mean": -1.4, "tensor": [[-1.53, 0.22, 0.01], [0.2, -1.24, 0.12], [0.06, 0.17, -1.42]]}, {"site": "O8", "mean": -1.76, "tensor": [[-2.36, -0.74, -0.03], [-0.74, -1.51, 0.11], [-0.05, 0.08, -1.39]]}, {"site": "O9", "mean": -1.7, "tensor": [[-1.06, 0.04, 0.08], [0.06, -2.56, -0.04], [0.09, 0, -1.48]]}], "infrared_active_frequencies_cm-1": [126, 130, 139, 200, 212, 251, 254, 274, 281, 316, 325, 341, 347, 367, 377, 408, 416, 423, 439, 458, 467, 480, 510, 550, 553, 565, 586, 610, 618, 634, 658, 690, 758, 793, 803, 922, 931, 952, 955, 974, 1013, 1032, 1055, 1117, 3750, 3773, 3786, 3814], "permittivity_that_each_adds": [0.08, 0.02, 0.0, 0.12, 0.0, 0.02, 0.03, 0.17, 0.08, 0.23, 0.14, 0.08, 0.27, 0.03, 0.06, 0.06, 0.04, 0.19, 0.02, 0.25, 0.2, 0.01, 0.04, 0.16, 0.2, 0.04, 0.01, 0.0, 0.0, 0.03, 0.13, 0.02, 0.03, 0.01, 0.01, 0.05, 0.04, 0.0, 0.03, 0.0, 0.12, 0.11, 0.09, 0.01, 0.0, 0.0, 0.0, 0.01], "other_optical_frequencies_cm-1": [], "highest_polar_longitudinal_frequency_cm-1": 3838}, "measured": ["Measured: highest zone-centre phonon 3684 cm⁻¹ (powder, Raman).", "Measured: refractive index 1.564 (kaolinite, at 589 nm).", "Measured: refractive index 1.558 (kaolinite, at 589 nm, mean index, oriented aggregate).", "Measured: refractive index 1.563 (kaolinite, at 589 nm).", "Measured: size of the birefringence 0.007 (kaolin).", "Measured: static permittivity 5.1 (powder, immersion method).", "Measured: static permittivity 11.18 (kaolinite, natural mineral)."], "structure": {"cell": {"a": 5.142, "b": 5.141, "c": 7.338, "alpha": 74.44, "beta": 84.5, "gamma": 60.2}, "sites": [["Al", "1a", 0, 0, 0], ["Al", "1a", 0.3291, 0.3293, 0.0018], ["H", "1a", 0.3462, 0.5685, 0.2603], ["H", "1a", 0.4642, 0.9179, 0.8512], ["H", "1a", 0.6849, 0.8898, 0.2617], ["H", "1a", 0.9601, 0.2766, 0.2491], ["Si", "1a", 0.0055, 0.8013, 0.6126], ["Si", "1a", 0.6626, 0.4582, 0.6145], ["O", "1a", 0.0407, 0.7251, 0.8386], ["O", "1a", 0.056, 0.2261, 0.1351], ["O", "1a", 0.2767, 0.1065, 0.848], ["O", "1a", 0.2909, 0.6099, 0.1299], ["O", "1a", 0.3264, 0.6326, 0.5183], ["O", "1a", 0.6609, 0.3451, 0.8401], ["O", "1a", 0.6753, 0.992, 0.13], ["O", "1a", 0.785, 0.703, 0.5422], ["O", "1a", 0.8609, 0.1721, 0.518]], "relaxed_in": "r²SCAN+rVV10", "starting_structure": "a measured one from the Crystallography Open Database"}, "ground_state": {"method": "r²SCAN+rVV10", "program": "dft", "energy_above_hull_meV_per_atom": 10, "magnetic_order": "none"}, "notes_on_the_results": {"notes": ["Light that passes straight through the layers has indices of 1.564 and 1.571, which differ by 0.006.", "For a field straight across the layers the static permittivity is 5.12. Of the 3.25 that the ions add to the mean permittivity, 0.27 comes from the vibration at 347 cm⁻¹ (kinetic energy 54% O, 22% Si, 12% H and 12% Al). The lowest vibration that adds 0.1 or more is at 200 cm⁻¹ (84% O and 10% H), and adds 0.12. The polar vibrations' mean frequency, weighted by what each adds and taken over inverse squares, is 390 cm⁻¹. That leaves out those under 139 cm⁻¹, which together add only 0.10.", "The lowest optical vibration's kinetic energy is 68% O, 18% Si and 14% Al, and the highest one's 94% H."]}, "run_times": {"this_property": ["r²SCAN+rVV10 finite-difference Γ-point phonons with their ground state (17 atoms, 75 k-points): 3.3 min on 16 vCPUs (AMD EPYC).", "r²SCAN DFPT permittivity and Born charges with their ground state (17 atoms, 75 k-points, further k-points of its own for the field's response): 11 s on 16 vCPUs (AMD EPYC).", "Together these used 55 vCPU-minutes."]}}